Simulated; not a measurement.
{"formula": "CaSc2Te4", "space_group": "P2/m", "property": "spin–orbit splittings at the band edges", "method": {"name": "r²SCAN with spin–orbit coupling", "program": "dft", "known_error": "In our tests on 11 semiconductors with no atom heavier than tellurium, r²SCAN's split-off energies were typically 5% under the measured ones (in Carrier and Wei, arXiv:cond-mat/0403409), while its gaps are usually too narrow, and its spin splittings have had only one test against measurement (Sakano et al., arXiv:1205.3005)."}, "notes": ["The bands, and so the gap, were made self-consistent with spin–orbit coupling, with no atom moved.", "The crystal has an inversion, which with time reversal keeps every level twofold, so no band's spins are split.", "The remaining notes are on the crystal's structure and ground state.", "The ground state's two gaps alone don't show whether spin–orbit coupling has inverted the bands.", "With spin–orbit coupling a gap in r²SCAN+rVV10 is usually too narrow, unless the bands are inverted, so it needn't be nearer the real one than the gap without."], "caution": "Some of these results are doubtful; see the notes after them.", "structure": {"cell": {"a": 7.175, "b": 4.211, "c": 7.577, "beta": 107.71}, "sites": [["Ca", "1a", 0, 0, 0], ["Sc", "1f", 0, 0.5, 0.5], ["Sc", "1g", 0.5, 0, 0.5], ["Te", "2m", 0.2457, 0, 0.7289], ["Te", "2n", 0.2647, 0.5, 0.2661]], "relaxed_in": "r²SCAN+rVV10", "starting_structure": "a calculated one, made by putting other elements into a structure from the Materials Project or the Crystallography Open Database and relaxing it with the learned potential PET-OMat"}, "values": {"r²SCAN_gap_without_the_coupling_eV": 0.46, "r²SCAN_gap_with_the_coupling_eV": 0.19, "valence_top_at": "Γ", "conduction_bottom_at": "Γ", "valence_spin_splitting_meV": 0, "valence_spin_splitting_coefficient_α_eV_Å": 0, "conduction_spin_splitting_meV": 0, "conduction_spin_splitting_coefficient_α_eV_Å": 0}, "ground_state": {"method": "r²SCAN+rVV10", "program": "dft", "energy_above_hull_meV_per_atom": 19, "magnetic_order": "none"}, "notes_on_the_results": {"notes": ["In so narrow a gap the coupling may have inverted the bands, which this calculation doesn't check.", "Without the coupling, the valence edge at Γ has three levels within 353 meV. With it, the second pair of levels there lies 207 meV lower than the first, and the third 1.06 eV lower. The closest fit to one threefold level has a split-off energy of 917 meV. That doesn't count as a value, since levels so far apart may be unrelated, and fit by chance.", "Without the coupling, the conduction edge isn't a threefold level that lies clear of the other bands, so it gets no split-off energy.", "The remaining notes are on the crystal's structure and ground state.", "In r²SCAN+rVV10, a gap as narrow as this crystal's is often half the real one, or less."]}, "run_times": {"this_property": ["r²SCAN single point, 2 runs (7 atoms): 7 s (48 k-points) and 15 s (180 k-points) on 4 vCPUs (AMD EPYC).", "r²SCAN single point with band energies (7 atoms, 96 k-points, bands at 180 k-points): 13 s on 16 vCPUs (AMD EPYC).", "r²SCAN single point with band energies (7 atoms, 96 k-points, bands at 5 k-points): 11 s on 4 vCPUs (AMD EPYC).", "r²SCAN+SOC single point with band energies (7 atoms, 72 k-points, with a search for the band edges over many further k-points): 12 s on 16 vCPUs (AMD EPYC).", "Together these used 8.9 vCPU-minutes."]}}